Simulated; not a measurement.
{"formula": "Sr2MoO4", "space_group": "Immm", "property": "core-level shift in X-ray photoemission", "of": {"line": "Mo 3d", "reference": "molybdenum, in space group 229"}, "method": {"name": "r²SCAN without a U or spin–orbit coupling, with a core electron lifted to the Fermi level on one atom in a supercell of 42 atoms, and the valence electrons relaxed (ΔSCF). Our own script subtracts the reference crystal's result", "program": "VASP 6.6.1", "known_error": "Our only tests on magnets were ten lines of Fe, Co, Ni, NiO, Co₃Sn₂S₂, CuBi₂O₄ and VN (to which r²SCAN gives moments), of which divalent Cu's lay 1.5 eV below the measured one, and the others from 0.7 below to 0.4 above, while in ionic oxides without moments most lines were about 1 eV too high."}, "notes": ["A positive shift is a higher binding energy than the reference's. The initial-state part is from the level's depth in the ground state, and the screening part is positive where the hole is screened less well than in the reference. Satellites, vibrations and surfaces are left out.", "The level's depth is from the crystal's own cell, and the screening part from two runs of the supercell with the same settings, with the hole and without. There the hole's atom is a species of its own, and the others may have softer PAW files.", "The reference was calculated at its measured structure.", "The remaining notes are on the crystal's structure and ground state.", "r²SCAN+U can choose the wrong magnetic order, or give one to a crystal that really has none.", "With a U, an order of the d orbitals can distort a crystal far more than it really does."], "caution": "Some of these results are doubtful; see the notes after them.", "values": {"binding_energy_shift_eV": null, "counted_from": "the Fermi level", "reference_counted_from": "the Fermi level"}, "structure": {"cell": {"a": 3.89, "b": 4.021, "c": 12.801}, "sites": [["Sr", "4i", 0, 0, 0.352], ["Mo", "2a", 0, 0, 0], ["O", "2b", 0, 0.5, 0.5], ["O", "2d", 0.5, 0, 0.5], ["O", "4i", 0, 0, 0.1632]], "relaxed_in": "r²SCAN+U (U = 2.7 eV on Mo)", "starting_structure": "a calculated one from the Materials Project"}, "ground_state": {"method": "r²SCAN+U", "program": "our DFT code", "energy_above_hull_meV_per_atom": 6, "magnetic_order": "antiferromagnetic", "kind_of_order_is_decided_in_this_method": false}, "notes_on_the_results": {"notes": ["A magnetic oxide or halide that has no gap here may be a false metal, whose orbitals can rearrange throughout the supercell once the hole lowers the symmetry, and so make the hole too cheap. In a cell of 14 atoms a hole's cost differs by 0.42 eV, for that reason or another, so these numbers aren't counted as this crystal's values.", "These are the figures that aren't counted. Mo: 229.25 eV, which is 1.35 higher than in molybdenum: +1.16 from the level's depth in the ground state, and +0.19 from the screening of the hole.", "The spins were started in the crystal's antiferromagnetic order, but without its U. The reference, molybdenum, is calculated with no moments allowed, so any shift includes what the moments themselves do. The calculated moment on Mo, if it is real, would split the line into a multiplet. That is left out, since the level is averaged over both spins, so a spectrum's tallest peak may lie elsewhere. The hole changes its atom's valence moment from 0.9 to 0.5 μB. A real line then has satellites, and this is the energy of its best screened part.", "The remaining notes are on the crystal's structure and ground state.", "The crystal's relaxation began in space group I4/mmm with 7 atoms in the primitive cell, and didn't keep that symmetry.", "The magnetic order is undecided, since the states that were compared may fill their orbitals differently.", "Against the structure on which the magnetic orders were first compared, the lowest one's relaxation strains the crystal by up to 1.7%.", "The crystal comes out as a metal with its U, which suits insulators: a U favours moments, and an order of charges or orbitals that would open a gap can be missed."]}, "run_times": {"this_property": ["VASP, r²SCAN ground state with its core levels, 2 runs: 26 s (1 atom, 24×24×24 k-mesh) and 14 min (14 atoms, 480 k-points, spin-polarised) on 16 vCPUs (AMD EPYC).", "VASP, r²SCAN ΔSCF core-level binding energy from a ground state and a core-hole run, 3 runs: from 4.3 min (27 atoms, 4×4×4 k-mesh) to 18 min (42 atoms, 45 k-points, spin-polarised) on 16 vCPUs, summing to 36 min.", "Together these used 13 vCPU-hours.", "Its runs, timed or not, include those on its reference."]}}